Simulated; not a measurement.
{"material": "amorphous Ge₆Se₅₇Te₃₇", "family": "selector and phase-change alloys", "design": {"base": "Se", "second": "Te", "second_percent": 37, "third": "Ge", "third_percent": 6, "fourth": null, "fourth_percent": 0}, "nominal_atomic_percent": {"Ge": 6.0, "Se": 57.0, "Te": 37.0}, "method": "One cell of this glass. A learned potential (a NEP) made a melt of about 100 atoms at 1400 K. The DFT code then cooled it on r²SCAN+rVV10's own forces, from 1200 to 300 K at 14 K/ps under 0.3 GPa, at Γ, with large-core PAW datasets, a cutoff of 300 eV, a smearing of 0.15 eV, steps of 10 fs and a loose convergence of the electrons. It then relaxed the atoms and the volume at 0 K, with its usual datasets. One cell's values scatter about the glass's. The load was chosen to bring six trial glasses near their measured densities when a learned potential cooled them. So fast a quench leaves more disorder than a real glass has, and the composition may really crystallise or unmix. The DFT code calculated the cells in r²SCAN+rVV10 at Γ, without spin. A cell counts as relaxed if no force is over 0.15 eV/Å. A learned potential proposes how the ions follow a strain or a field, and directions in which it slides are pinned. That can leave one cell's modulus a fifth too high. The moduli are Voigt's averages, an upper bound. Neighbours are counted within 0.4 Å of the sum of their covalent radii but not across four-membered rings, and their means are over the atoms. The mean bond length averages each kind of bond's median. The formation energy is from the elements' crystals, in the same build and at the same cutoff but on their own k-meshes, with no correction. The electrons' responses are plain r²SCAN's. ε∞ and the Born charges are by perturbation theory, on a shifted 2×2×2 mesh. The spectrum is the DFT code's, of independent electrons on a 2×2×2 mesh, with the empty bands raised by HSE06's shift. Tauc's line is fitted where α is 100,000 to 400,000 per cm. The index is at 1550 nm, from that spectrum alone. The index leaves out the defects' absorption, below the Tauc gap or under 0.25 eV in r²SCAN. From that cut up to the foot of the range of Tauc's fit, or to 0.2 eV above the cut if that is higher, ε₂ is capped by a curve of Tauc's form, (1 − cut/E)², which is scaled to meet the spectrum there, so that ε₂ falls to zero with no step. That shape is a choice. The cut, and the share of ε₂ that the cap keeps, are the whole glass's. A nearly gapless cell's index can be a fifth from the others'. In plain r²SCAN this cell's gap is 0.64 eV at Γ, but 0.53 eV on the spectrum's mesh, so a gap at Γ overstates its band gap.", "check_against_measurements": "None of these values has been checked against measurements.", "atoms_in_the_cell": {"Ge": 6, "Se": 57, "Te": 37}, "density_g_per_cm3": 4.868, "youngs_modulus_gpa": null, "mean_coordination": 2.14, "mean_bond_length_angstrom": 2.522, "formation_energy_ev_per_atom": 0.031, "static_dielectric_constant": 14.696, "refractive_index": 3.242, "tauc_gap_ev": null, "bulk_modulus_gpa": null, "shear_modulus_gpa": null, "electronic_dielectric_constant": 10.316, "hse06_gap_between_levels_at_gamma_ev": 1.038, "failures": [], "structure_relaxed_by_dft": {"cubic_cell_side_angstrom": 14.88, "positions_angstrom": {"Ge": [[13.372, 4.227, 10.086], [7.25, 4.83, 4.365], [1.006, 5.989, 10.569], [1.933, 3.679, 2.258], [12.064, 8.528, 1.439], [0.794, 0.352, 1.809]], "Se": [[9.347, 3.937, 3.551], [8.003, 13.732, 14.773], [5.943, 6.292, 13.544], [2.487, 0.222, 3.453], [7.063, 13.612, 3.552], [10.319, 11.302, 1.689], [12.269, 4.133, 6.557], [14.037, 13.667, 2.486], [12.777, 10.773, 6.22], [6.891, 1.902, 10.086], [6.423, 9.37, 7.582], [2.537, 5.15, 0.504], [2.211, 8.494, 5.808], [11.051, 4.502, 9.88], [10.67, 14.256, 12.378], [5.094, 0.101, 6.483], [3.53, 12.158, 1.125], [8.004, 6.991, 5.089], [4.425, 7.639, 12.316], [1.47, 10.966, 1.112], [4.598, 1.236, 9.971], [1.916, 14.621, 14.688], [6.117, 8.459, 5.359], [11.83, 6.186, 5.495], [8.124, 6.347, 8.212], [3.076, 4.804, 10.443], [1.301, 8.336, 11.063], [6.53, 3.486, 6.195], [3.693, 2.077, 2.642], [10.963, 14.842, 3.68], [10.496, 7.792, 3.068], [8.697, 10.066, 7.583], [1.676, 12.402, 12.092], [1.749, 5.079, 4.179], [11.369, 5.697, 14.114], [13.708, 9.889, 2.476], [14.778, 2.544, 1.744], [0.251, 8.34, 13.217], [4.783, 2.868, 13.62], [8.152, 3.427, 0.025], [13.79, 13.355, 10.176], [14.603, 5.626, 8.61], [14.376, 4.994, 12.137], [14.337, 14.491, 6.721], [9.328, 4.993, 1.485], [11.514, 6.991, 12.092], [11.164, 10.724, 11.319], [13.499, 2.9, 4.986], [13.597, 1.884, 9.688], [10.912, 9.907, 14.748], [1.62, 1.399, 11.157], [13.451, 9.978, 8.368], [4.877, 12.856, 7.407], [13.092, 6.552, 0.646], [5.618, 4.872, 2.645], [1.534, 11.43, 8.316], [3.801, 1.605, 7.798]], "Te": [[3.234, 8.269, 8.166], [11.039, 1.814, 9.211], [9.142, 7.969, 11.889], [11.418, 8.942, 9.421], [7.283, 11.206, 14.591], [10.965, 1.036, 1.211], [0.303, 14.781, 12.579], [5.104, 11.412, 12.931], [8.84, 12.205, 6.22], [4.797, 0.337, 13.185], [5.204, 7.41, 2.367], [2.285, 3.479, 13.409], [2.917, 12.876, 9.963], [9.404, 3.554, 12.69], [7.086, 7.829, 0.373], [0.995, 3.225, 5.743], [13.95, 7.626, 5.71], [8.648, 0.485, 4.527], [7.403, 0.313, 12.226], [8.307, 14.297, 8.152], [11.286, 13.709, 9.622], [6.114, 14.643, 1.363], [3.683, 10.556, 5.074], [12.0, 13.199, 6.537], [8.732, 4.01, 7.423], [1.236, 12.825, 6.202], [7.566, 6.025, 10.713], [0.139, 7.779, 3.164], [13.591, 11.255, 11.762], [1.953, 8.631, 0.213], [11.492, 1.674, 13.008], [6.494, 12.862, 9.549], [12.53, 13.761, 0.409], [8.78, 9.697, 2.992], [5.023, 10.667, 2.607], [5.783, 9.418, 11.105], [3.849, 5.558, 8.092]]}}, "notes_on_the_results": {"why_null": "Values of tauc_gap_ev that aren't known to be sound are left out. Values of youngs_modulus_gpa, bulk_modulus_gpa and shear_modulus_gpa that aren't known to be sound are left out."}, "run_times": ["melt and quench on a learned NEP in LAMMPS, and an anneal on PET-MAD-S 1.6, of which only 4 hot melts are used here, 6 runs (100 atoms): 622 to 1,171 s each on 4 vCPUs (AMD EPYC, Intel Xeon).", "r²SCAN+rVV10 dynamics in the DFT code, for one of a quench's four stages, 16 runs (100 atoms): 177 to 249 s each on one H100.", "r²SCAN+rVV10 relaxation, 4 runs (100 atoms): 126 to 367 s each on 8 vCPUs (AMD EPYC).", "r²SCAN optical spectrum and HSE06 levels in the DFT code, 4 runs (100 atoms): 129 to 329 s each on 16 vCPUs (AMD EPYC, Intel Xeon).", "r²SCAN+rVV10 elastic constants in the DFT code, with the ions' moves proposed by the learned potential PET-MAD-S 1.6, 4 runs (100 atoms): 298 to 529 s each on 16 vCPUs (AMD EPYC, Intel Xeon).", "r²SCAN response to a field in the DFT code, 4 runs (100 atoms): 24 to 28 s each on one H100.", "r²SCAN+rVV10 force constants in the DFT code, along moves proposed by the learned potential PET-MAD-S 1.6, 4 runs (100 atoms): 167 to 267 s each on 16 vCPUs (AMD EPYC, Intel Xeon)."]}